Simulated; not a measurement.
{"what": "the O 1s XPS line, atom by atom", "series": ["the O 1s line in this stack, by the atom's bonds and depth, with typical atoms of the commonest and the most unlike bondings", "the core lines of amorphous HfO₂ on monolayer MoS₂ and of stacks of the same bonding, by the sheet's metal", "the O 1s line of O in each bonding at an interface, from that of the amorphous HfO₂ there, by the stack"], "stack": "amorphous HfO₂ on monolayer WS₂", "model": "The clean cell has 198 atoms and is 12.7 × 11.0 Å in the plane. It repeats 6 Å of monolayer WS₂ and 13 Å of amorphous HfO₂, with no vacuum. The periodic stack alternates unstrained monolayer WS₂ with amorphous HfO₂, whose outermost O atoms are 11 Å apart, across van der Waals gaps. One S atom has a weak bond of 2.9 Å to an exposed Hf. The oxide's faces have 2.9 hydroxyl groups per nm². The oxide was melted and quenched alone, between flat walls, on the learned potential NEP89, and then annealed on the learned potential PET-MAD, while a restraint kept the film from polarising along the normal. This one was chosen from 8 that r²SCAN+rVV10 relaxed, by their energies, gaps, built-in fields and odd coordinations. It was made with Mo, of which W then replaced all. r²SCAN+rVV10 aged it by keeping whichever of 294 local disturbances lowered it without ordering the glass further, and relaxed its atoms and its period. It is one model of many possible local structures.", "method": "XPS binding energies by ΔSCF in VASP 6.6.1, with plane waves to 420 eV and PAW potentials, in the screened hybrid HSE06, the meta-GGA r²SCAN and the GGA PBEsol, each self-consistent. A binding energy is the total energy with one core electron taken from one atom, less the ground state's, with the atoms held. The valence electrons relax about the hole. The hole is spherical and has no spin, and the other core electrons are frozen, so there are no multiplets, spin–orbit splittings, satellites or widths. The structures were relaxed beforehand in our DFT code's HSE06 with D3(BJ). The runs have the one k-point (¼, ¼, ¼). The electron leaves the cell, and the hole's periodic images are removed by this study's own solution of Komsa and Pasquarello's model, with the layers' calculated optical permittivities. That leaves a lone hole at its nearest interface, with the thick layer on each side going on for ever, and with any layer of under 8.5 Å between them as it is. No layer has free carriers. That model has 0.9 Å of vacuum on each side of the monolayer, which best fitted the calculated potential about holes in such stacks. The PAW files are H, Hf_sv_GW, O, S_GW and W_sv_GW. VASP's warning from BRMIX comes once, as a charged cell's run starts from neutral atoms' densities, and is harmless there. Where mixing didn't settle, a run went on by direct minimisation, and any error from FEXCP is that first try's.", "known_errors": "Against measurements, this study's HSE06 values (r²SCAN's at metals) were off on average by 0.32 eV (28.4%) in 55 shifts of atoms at interfaces or defects (with the right sign in 50 of the 51 of 0.3 eV or more), 0.33 eV (12.1%) in 16 shifts between layers (with the right sign in 16 of the 16 of 0.3 eV or more) and 0.42 eV (42% of a typical shift of 1 eV) in 38 lines counted from another element's or from a metal's Fermi level. Our marks are 25% with nine right signs in ten for each of the first two groups, and 0.5 eV for the third. By those, the first misses. Without GeO₂'s values, whose miss led us to change Ge's PAW file, the first group was 0.29 eV (26.6%) off, and the first misses. 49 more measured values have no calculated one. A measured peak's assignment to a bonding is itself often inferred, and some were measured on another shell, as Ga's and Ge's 3d. Of the shifts in the first two groups, O's 12 were 0.50 eV (32.1%) off. As a test of the frozen core, HSE06's shifts between gas molecules were set against all-electron ΔSCF in PySCF: O 1s was, on average over 15 shifts, 0.02 eV (1%) off. In r²SCAN, a cell of twice the area moved six shifts in three clean stacks by up to 0.04 eV (4% of a shift of 1 eV), and a 4 × 4 mesh of k-points by up to 0.01. A shift between two layers includes this model's interface dipole. Its error can only be judged from the band offsets, which have the functional's own error too.", "conventions": "A shift is positive where the binding energy is higher, and counts from a layer's mean line in the clean stack: O 1s from that of the amorphous HfO₂. A mean line is that of the layer's regular inner atoms, with their mean initial state and the mean screening of up to three of them. A shift's initial-state part is that of the core's Kohn–Sham level in the ground state, and its final-state part is the rest, which comes from how the hole is screened. Each binding energy is calculated as a difference from the same line in a gas, and put on an absolute scale by the measured O 1s at 539.9 eV in H₂O (as given in Huang, J. Chem. Theory Comput., 20, 7990, 2024). A shift uses no measured value. The valence edge of monolayer WS₂ is the lone sheet's, at the layer's middle in the clean stack, in each functional's own bands, and a crystal's includes spin–orbit coupling. Its distance from this cell's last filled level is our DFT code's, with r²SCAN's for PBEsol. A measurement from the Fermi level is higher by that level's height over the edge. An IAO charge is an atom's charge in our DFT code's intrinsic atomic orbitals, in HSE06, without the hole. Atoms keep their numbers in the clean stack. A depth counts from the plane that divides two layers, which an interface's own atoms can lie on either side of. Interface 1 is monolayer WS₂ under amorphous HfO₂. Interface 2 is monolayer WS₂ over amorphous HfO₂.", "mean_lines": [{"line": "O 1s", "layer": "amorphous HfO₂", "inner_atoms": 63, "of_which_a_hole_counts_in_the_mean": 3, "shift_eV": "the zero", "O 1s binding energy from the valence edge of monolayer WS₂, eV": {"HSE06": 528.76, "r²SCAN": 529.04, "PBEsol": 529.35}, "standard_deviation_of_their_initial_state_shifts_in_PBEsol_eV": 0.26, "slope_of_the_layer's_initial_state_shifts_along_z_in_PBEsol_eV_per_nm": 0.07, "part of the line that is screening by the other layers, in the continuum model, eV": 0.0}], "atoms_with_a_hole": [{"atom": "O162", "place": "1.2 Å into the amorphous HfO₂ from interface 1", "bonds_angstrom": {"H193": 0.96, "Hf89": 2.12, "Hf74": 2.178}, "bond_angles_degrees": [108, 116, 120], "iao_charge": -0.78, "O 1s shift, eV": {"HSE06": 1.58, "r²SCAN": 1.58, "PBEsol": 1.43}, "parts_of_PBEsol's_shift_eV": {"initial_state": 0.78, "final_state": 0.65}}, {"atom": "O121", "place": "1.4 Å into the amorphous HfO₂ from interface 1", "bonds_angstrom": {"H194": 0.969, "Hf79": 1.925}, "bond_angles_degrees": [124], "iao_charge": -0.77, "O 1s shift, eV": {"HSE06": 0.09, "r²SCAN": 0.14, "PBEsol": 0.03}, "parts_of_PBEsol's_shift_eV": {"initial_state": -0.54, "final_state": 0.57}}, {"atom": "O139", "place": "1.5 Å into the amorphous HfO₂ from interface 1", "bonds_angstrom": {"Hf74": 2.064, "Hf77": 2.11, "Hf75": 2.112}, "bond_angles_degrees": [97, 97, 123], "iao_charge": -0.79, "O 1s shift, eV": {"HSE06": -0.15, "r²SCAN": -0.15, "PBEsol": -0.15}, "parts_of_PBEsol's_shift_eV": {"initial_state": -0.06, "final_state": -0.09}}, {"atom": "O155", "place": "1.8 Å into the amorphous HfO₂ from interface 1", "bonds_angstrom": {"H191": 0.967, "Hf59": 2.423, "Hf70": 2.427, "Hf53": 2.492}, "iao_charge": -0.85, "O 1s shift, eV": {"HSE06": 1.84, "r²SCAN": 1.84, "PBEsol": 1.63}, "parts_of_PBEsol's_shift_eV": {"initial_state": 1.09, "final_state": 0.54}}, {"atom": "O99", "place": "2.2 Å into the amorphous HfO₂ from interface 1", "bonds_angstrom": {"Hf74": 1.97, "Hf59": 1.977}, "bond_angles_degrees": [133], "iao_charge": -0.75, "O 1s shift, eV": {"HSE06": -0.91, "r²SCAN": -0.86, "PBEsol": -0.84}, "parts_of_PBEsol's_shift_eV": {"initial_state": -0.69, "final_state": -0.15}}, {"atom": "O145", "place": "6.3 Å into the amorphous HfO₂ from interface 1", "bonds_angstrom": {"Hf83": 2.029, "Hf86": 2.062, "Hf55": 2.103}, "bond_angles_degrees": [104, 118, 136], "iao_charge": -0.76, "O 1s shift, eV": {"HSE06": -0.03, "r²SCAN": -0.02, "PBEsol": 0.0}, "parts_of_PBEsol's_shift_eV": {"initial_state": -0.05, "final_state": 0.05}}, {"atom": "O130", "place": "6.6 Å into the amorphous HfO₂ from interface 2", "bonds_angstrom": {"Hf86": 1.923, "Hf72": 1.97}, "bond_angles_degrees": [136], "iao_charge": -0.72, "O 1s shift, eV": {"HSE06": -0.54, "r²SCAN": -0.49, "PBEsol": -0.5}, "parts_of_PBEsol's_shift_eV": {"initial_state": -0.45, "final_state": -0.05}}, {"atom": "O175", "place": "6.3 Å into the amorphous HfO₂ from interface 2", "bonds_angstrom": {"Hf67": 2.051, "Hf91": 2.113, "Hf61": 2.292}, "bond_angles_degrees": [102, 112, 127], "iao_charge": -0.8, "O 1s shift, eV": {"HSE06": -0.33, "r²SCAN": -0.3, "PBEsol": -0.3}, "parts_of_PBEsol's_shift_eV": {"initial_state": -0.18, "final_state": -0.12}}, {"atom": "O186", "place": "5.9 Å into the amorphous HfO₂ from interface 2", "bonds_angstrom": {"Hf71": 2.056, "Hf91": 2.091, "Hf52": 2.232, "Hf65": 2.297}, "iao_charge": -0.76, "O 1s shift, eV": {"HSE06": 0.32, "r²SCAN": 0.3, "PBEsol": 0.31}, "parts_of_PBEsol's_shift_eV": {"initial_state": 0.24, "final_state": 0.07}}, {"atom": "O96", "place": "3.1 Å into the amorphous HfO₂ from interface 2", "bonds_angstrom": {"Hf49": 2.114, "Hf78": 2.154, "Hf51": 2.193, "Hf81": 2.426}, "iao_charge": -0.81, "O 1s shift, eV": {"HSE06": 0.04, "r²SCAN": 0.02, "PBEsol": 0.03}, "parts_of_PBEsol's_shift_eV": {"initial_state": 0.04, "final_state": -0.01}}, {"atom": "O189", "place": "1.4 Å into the amorphous HfO₂ from interface 2", "bonds_angstrom": {"H196": 0.958, "Hf81": 2.168, "Hf82": 2.281, "Hf49": 2.607}, "iao_charge": -0.79, "O 1s shift, eV": {"HSE06": 1.23, "r²SCAN": 1.22, "PBEsol": 1.09}, "parts_of_PBEsol's_shift_eV": {"initial_state": 0.53, "final_state": 0.56}}], "agreement_of_the_functionals_on_those_shifts": {"margin": 0.1, "all methods": {"on_each_atom's_sign": {"agree": 8, "disagree": 0, "too_close_to_tell": 3}, "on_each_pair's_order": {"agree": 52, "disagree": 0, "too_close_to_tell": 3}}, "r²SCAN against HSE06": {"on_each_atom's_sign": {"agree": 8, "disagree": 0, "too_close_to_tell": 3}, "on_each_pair's_order": {"agree": 53, "disagree": 0, "too_close_to_tell": 2}, "mean_difference": 0.0127, "mean_absolute_difference_as_percent_of_the_mean_size": 3.4, "mean_absolute_difference_in_changes_between_atoms_as_percent_of_their_mean_size": 3.1}, "PBEsol against HSE06": {"on_each_atom's_sign": {"agree": 8, "disagree": 0, "too_close_to_tell": 3}, "on_each_pair's_order": {"agree": 52, "disagree": 0, "too_close_to_tell": 3}, "mean_difference": -0.0373, "mean_absolute_difference_as_percent_of_the_mean_size": 10.6, "mean_absolute_difference_in_changes_between_atoms_as_percent_of_their_mean_size": 10.2}}, "PBEsol's initial-state shifts of all the O atoms, with no hole": [{"layer": "amorphous HfO₂", "bonded_to": "one H and one Hf", "atoms": 1, "mean_eV": -0.54}, {"layer": "amorphous HfO₂", "bonded_to": "two Hf and one H", "atoms": 5, "mean_eV": 0.61, "range_eV": [0.4, 0.79]}, {"layer": "amorphous HfO₂", "bonded_to": "three Hf and one H", "atoms": 2, "mean_eV": 0.81, "range_eV": [0.53, 1.09]}, {"layer": "amorphous HfO₂", "bonded_to": "two Hf", "atoms": 9, "mean_eV": -0.53, "range_eV": [-0.7, -0.31]}, {"layer": "amorphous HfO₂", "bonded_to": "three Hf", "atoms": 54, "mean_eV": -0.11, "range_eV": [-0.62, 0.33]}, {"layer": "amorphous HfO₂", "bonded_to": "four Hf", "atoms": 25, "mean_eV": 0.13, "range_eV": [-0.23, 0.57]}], "median minutes for one hole on 32 CPUs, with each functional starting from the last one's orbitals": {"PBEsol": 4.7, "r²SCAN": 4.5, "HSE06": 27.1}, "run_times": ["single points of the ground state in VASP, in PBEsol, then r²SCAN, then HSE06 (198 atoms): 2,594 s on 32 vCPUs (AMD EPYC).", "single points with a core hole in VASP, in PBEsol, then r²SCAN, then HSE06, 11 runs (198 atoms): 1,378 to 3,169 s each on 32 vCPUs (AMD EPYC, Intel Xeon)."]}